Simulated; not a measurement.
{"fragment": "SiH", "formula": "SiH", "covered_by": "O*, 8 in the cell, or 5.9 a nm²", "face": "Mo₃Si(110)", "about": "Part of a network of reactions for the thermal atomic layer deposition of Mo3Si on itself. The slab was cut from the crystal at rev-vdW-DF2's lattice (a = 4.891 Å), and is 6.7 Å thick, with its lowest 44% of atoms held and Si outermost. In rev-vdW-DF2 it had the lowest surface energy of 15 endings of 5 low-index faces that aren't polar, each in its smallest cell, at chemical potentials midway between those of the film's equilibria with its two neighbouring solids. In rev-vdW-DF2's tests of this slab with Cl, CO and an adatom, a finer k-mesh than the energies' moved an energy of adsorption by up to 0.008 eV (0.5%), a wider cell (where the site was the same) by 0.005 eV (0.3%), and more held layers by 0.05 eV (3.1%), where the percentages are of those energies' mean size.", "method": "Plane-wave PAW DFT in our DFT code. rev-vdW-DF2 made the structures and vibrations, from starts that learned potentials proposed, and r²SCAN+rVV10, optB88-vdW and RPBE are single points on those structures. optB88-vdW is close kin to rev-vdW-DF2, so their agreement shows little. RPBE has no dispersion, so it binds large fragments too weakly, to the slab and to each other. A star marks what is adsorbed. Energies are electronic, with no zero-point energy unless they say so. PET-MAD ran with D3 dispersion. The slab is Mo48Si24, with its lowest 32 atoms held, in a cell of 1.35 nm² by 22.5 Å, with a dipole correction. Its k-mesh is 2×2 shifted for structures and 3×3 shifted for energies, which are extrapolated from a Gaussian smearing of 0.2 eV. Each energy had a search for lower electronic states. rev-vdW-DF2's also tested for a magnet, and the other methods have spin only where it found one. In a bond or a structure the slab's atoms are marked (s) and the layer's (l), and z is from the slab's highest atom under the layer alone. Atoms count as bonded within 1.22 times the sum of their covalent radii plus 0.1 Å, and hollows of different stacking aren't told apart. Wavenumbers are with the slab held still, so by the reduced mass the stretch of a bond to one of its atoms is too low, by up to about half where that atom is much the lighter. The layer is held still too, so the stretch of a heavy atom's bond to one of its light atoms can be several times too low. The layer's copies are spectators, and whatever the equation names is added to them. Every structure has that same count, which stay whole on the slab but are arranged anew, and its energy is taken against the layer alone, as its own search arranged it, which needn't be the lowest way. What is added can squeeze the spectators into the rest of a small cell, which can cost more than on a wide face at this coverage. Only a metal atom that is added, bare or in a complex, may bond to spectators, and not if one of its ligands is their like. Any other bond to one counts as another species, and so as another step. Whether such a layer would form, or last at a process's temperature, isn't tested here.", "the_layer_alone_in_rev-vdW-DF2": {"copies_by_their_bonds": {"O to 2 Mo and 1 Si": 8}}, "known_errors": ["Against 9 binding energies of H, O and small molecules on Ru, Rh and Ir, derived from measurements, the mean absolute error was 0.33 eV (29% of the mean size) in rev-vdW-DF2, 0.49 (43%) in r²SCAN+rVV10, 0.33 (29%) in optB88-vdW and 0.29 (25%) in RPBE. In rev-vdW-DF2, all of them were too strong. RPBE's error is mostly that of NH₃ and two alkanes, which it binds too weakly or not at all. In rev-vdW-DF2, 7 differences between them of over 0.2 eV (0.61 on average) were 25% off, and 100% had the right sign. So rev-vdW-DF2 missed our pass mark (0.2 eV and 25%, with differences under 50% off and 85% right in sign). Trends between faces are barely tested. No measured case had a halogen, a precursor or a large ligand, or was on Mo or a compound.", "That check is of clean faces. Among spectators only two values were checked, water's binding among O on Ru and CO's barrier to burning among O on Rh (with 0.44 of a layer, against the measured 0.5), and the mean absolute error was 0.18 eV (20% of the mean size) in rev-vdW-DF2, 0.33 (37%) in r²SCAN+rVV10, 0.18 (21%) in optB88-vdW and 0.27 (30%) in RPBE. These are too few for a pass.", "A lower arrangement may exist. A fragment that is no step's reactant has seldom had such a start.", "Of 161 random states and tops on covered faces, a search twice as long from another seed found one lower by over 0.1 eV for 29 (18%), by 1.12 eV at most, and only a higher one for 25. It found one for 1 of the 2 that had none.", "In 14 random cases with no spin in the narrower cells, VASP's r²SCAN+rVV10 gave the saddles' heights over their two ends within 0.008 eV of this program's on average (1.0% of their mean size), and 0.04 eV at worst."], "search": "The learned potential PET-MAD relaxed 64 starts, and then 32 changes to the lowest. Some were set aside, as it bonded to a spectator (7 starts); it broke up (2 starts). Another learned potential relaxed the lowest again. DFT relaxed 5 of the proposed structures.", "reaction": "SiH4(g) → SiH* + 1.5 H2(g)", "its_energy_eV": {"covered": {"rev-vdW-DF2": -0.52, "r²SCAN+rVV10": -0.64, "optB88-vdW": -0.38, "RPBE": -0.18, "range": "0.46 eV, 107% of their mean size (0.26 eV without RPBE)", "signs": "agree"}, "clean": {"rev-vdW-DF2": -0.68, "r²SCAN+rVV10": -0.7, "optB88-vdW": -0.55, "RPBE": -0.39}}, "rise_from_the_clean_face_eV": {"rev-vdW-DF2": 0.16, "r²SCAN+rVV10": 0.06, "optB88-vdW": 0.17, "RPBE": 0.21, "range": "0.15 eV, 100% of their mean size (0.11 eV without RPBE)", "signs": "agree"}, "in_rev-vdW-DF2": {"bonded": "Si to 2 Mo and 2 Si", "bonded_on_the_clean_face": "Si to 2 Mo and 2 Si", "bonds_to_the_slab_Å": {"Si1–Si(s)": [2.43, 2.46], "Si1–Mo(s)": [2.52, 2.53]}, "own_bonds_Å": {"Si1–H2": 1.49}, "bader_charge_e": -0.1, "bader_charges_e": {"Si1": 0.49, "H2": -0.59}, "work_function_eV": {"the_layer_alone": 5.3, "with_it": 5.27}, "wavenumbers_cm-1": "181 201 345 449 475 2135", "to_the_nearest_spectators_Å": ["Si1–O(l) 4.59", "Si1–O(l) 4.64", "Si1–O(l) 5.21"], "structure_Å": "Si1 0.00 0.00 1.26; H2 -0.02 0.01 2.75; Mo(s) 0.43 -1.51 -0.71; Mo(s) -0.38 1.58 -0.68; Si(s) -1.97 -0.60 -0.04; Si(s) 1.99 0.68 -0.02; O(l) 3.36 -3.09 0.80; O(l) -2.71 -3.70 0.50; O(l) 4.55 2.42 0.48"}, "doubts": ["Some of these results are doubtful; see the notes after them."], "notes_on_the_results": {"doubts": ["In rev-vdW-DF2 1 of 4 starts of SiH* on the clean face didn't stay as they were. The lowest of those became H* + Si*, 0.14 eV above the given state, which may be short-lived."]}, "run_times": ["a search for a fragment's layers with the learned potential PET-MAD (104 atoms): 3,660 s on 16 vCPUs (AMD EPYC).", "anneals by molecular dynamics, and relaxations with a learned potential, and not DFT (80 atoms): 89 s on one shared H100.", "relaxations with a learned potential, and not DFT, 2 runs (80 to 82 atoms): 1 to 2 s each on one shared H100.", "rev-vdW-DF2 relaxation of a slab in our DFT code, 10 runs (80 to 82 atoms): 55 to 141 s each on 16 vCPUs (AMD EPYC, Intel Xeon).", "rev-vdW-DF2 single point on a slab in our DFT code, with a search for lower electronic states, 3 runs (80 to 82 atoms): 67 to 270 s each on 16 vCPUs (AMD EPYC, Intel Xeon).", "a search for a fragment's poses with the learned potential PET-MAD (74 atoms): 130 s on 16 vCPUs (AMD EPYC).", "a search for a fragment's poses among spectators with the learned potential PET-MAD (82 atoms): 274 s on 16 vCPUs (Intel Xeon).", "r²SCAN+rVV10 single point on a slab in our DFT code, with a search for lower electronic states, 2 runs (80 to 82 atoms): 158 to 379 s each on 16 vCPUs (AMD EPYC, Intel Xeon).", "optB88-vdW single point on a slab in our DFT code, with a search for lower electronic states, 2 runs (80 to 82 atoms): 61 to 115 s each on 16 vCPUs (AMD EPYC, Intel Xeon).", "RPBE single point on a slab in our DFT code, with a search for lower electronic states, 2 runs (80 to 82 atoms): 46 to 64 s each on 16 vCPUs (AMD EPYC).", "rev-vdW-DF2 force constants of an adsorbate by finite differences in our DFT code (82 atoms): 138 s on 16 vCPUs (AMD EPYC)."]}